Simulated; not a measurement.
{"formula": "HfZr4N", "space_group": "C2/c", "property": "orbital make-up of the electronic states", "method": {"name": "r²SCAN, with Löwdin's projections of the states", "program": "our DFT code", "known_error": "In our tests on 61 crystals, our DFT code and VASP agreed within 0.05 eV on a centre and 1 point on a share nine times in ten, but another choice of orbitals often changes a share by 10 to 60% of itself, and typically moves a centre by 0.1 eV, or by 0.3 for an early metal's d and 0.7 for a metal's p."}, "notes": ["Our DFT code projects the states on free atoms' orbitals, made orthogonal by Löwdin's method, and our own script averages over energy, so counts and shares are approximate.", "A shell's centre is the mean energy of the middle 80% of its filled states, over all its element's atoms, and its marks are the means around their 10% and 90% points. Its count includes its share of the bonds, so a formally empty shell has one too.", "What a shell has below the lowest energy that is counted, as in the 2s bands of N, O and F, is left out, so its count can be short.", "Energies are from the Fermi level, and states are counted down to −12 eV. A shell may have gaps between its marks, so its centre is a mean and needn't be a level. Weight in a distant band can pull a mark far out, and the centre too.", "Densities of states are of both spins, and are converged to about 5%, except beside narrow peaks and in dips. Those at the Fermi level are averaged over about 0.1 eV, so beside a steep edge they take in its tail.", "The rest of the states lies in shells that aren't named, such as most elements' outer s, or in no orbital, as between the atoms. Most metals' empty p shells aren't projected on, so their neighbours' counts and shares take in part of that weight.", "These states are calculated without spin–orbit coupling, which would split Hf 5d."], "values": {"filled_shells": {"Hf 5d": {"electrons_per_atom": 2.9, "centre_eV": -1.27, "lower_mark_eV": -2.4, "upper_mark_eV": -0.3}, "Zr 4d": {"electrons_per_atom": 2.9, "centre_eV": -1.61, "lower_mark_eV": -4.5, "upper_mark_eV": -0.3}, "N 2p": {"electrons_per_atom": 4.1, "centre_eV": -4.73, "lower_mark_eV": -5.5, "upper_mark_eV": -2.8}}, "states_at_the_fermi_level_per_eV_per_atom": 0.62, "mean_states_per_eV_per_atom_in_ranges_from_the_fermi_level": {"−1.5 to 0 eV": 1.03, "−0.3 to 0 eV": 0.82, "0 to 0.3 eV": 0.57, "0 to 1.5 eV": 0.91}, "shares_at_the_fermi_level_percent": {"Zr 4d": 69, "Hf 5d": 17, "N 2p": 2, "the rest": 12}, "states_at_the_fermi_level_per_eV_per_atom_of_its_element": {"Hf 5d": 0.64, "Zr 4d": 0.64, "N 2p": 0.068}}, "structure": {"cell": {"a": 14.256, "b": 5.655, "c": 6.122, "beta": 104.21}, "sites": [["Hf", "4e", 0, 0.0834, 0.25], ["Zr", "8f", 0.1019, 0.4111, 0.952], ["Zr", "8f", 0.2033, 0.0747, 0.6575], ["N", "4c", 0.25, 0.25, 0]], "relaxed_in": "r²SCAN", "starting_structure": "a calculated one from the Alexandria database"}, "ground_state": {"method": "r²SCAN", "program": "our DFT code", "energy_above_hull_meV_per_atom": 34, "magnetic_order": "none"}, "notes_on_the_results": {"notes": ["Within 1.5 eV of the Fermi level the density of states, per eV and atom and averaged over about 0.1 eV, is highest (1.24) at +1.30 eV. Within 1.5 eV of the Fermi level it is lowest (0.54) at +0.25 eV."]}, "run_times": {"this_property": ["Our DFT code, r²SCAN single point with density of states (12 atoms, 294 k-points, 1,859-point k-mesh for the density of states): 63 s on 16 vCPUs (AMD EPYC)."]}}